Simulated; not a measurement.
{"material": "amorphous SiO₂/largely crystalline HfO₂ with an oxide layer of 75% Mg and 25% Pr", "family": "dipole layers between amorphous silica and largely crystalline hafnia", "design": {"dopant": "Mg", "codopant": "Pr", "share": 25}, "added_cations_1e14_per_cm2": {"Mg": 5.44, "Pr": 1.81}, "method": "Learned potentials made this structure. NEP89 quenched the two films, and PET-MAD relaxed them, and then, with every mass set to 25 u, melted the middle of the stack at 5000 K, held it at 3200 K for 4.5 ps, cooled it to 1400 K in 9 ps and then to 100 K, and relaxed it. r²SCAN in our DFT code at 500 eV (PAW, Γ point, dipole correction) then relaxed it for up to 12 steps, towards 0.12 eV/Å. Atoms tagged 0 stayed where the potentials put them, and those tagged 2 moved as one body. The undoped stacks' and crystalline oxides' values were calculated beforehand in our DFT code, with the same PAW files. A threshold shift is the vacuum step of a blank, which is the same stack with a layer of HfO₂, less this stack's. The learned potential is poor for open 4f shells, so it melted La in place of Pr, and only the DFT relaxation tells the two apart. There Pr is trivalent, with its 4f electrons held in the core, so their levels are left out of the gap.", "check_against_measurements": "This method missed its check: for six elements, differences between mean shifts were 0.32 V off, where 0.25 was allowed and predicting no change gives 0.44. That supports a large change's direction, and not its size. The other quantities are unchecked. No measured shift was compared for Pr.", "limits": "There is no silicon channel, gate metal or fixed charge, and the layer was put at the interface by hand. The potentials have no explicit long-range electrostatics. PET-MAD's energies favour large dipoles more than r²SCAN's do, so it probably exaggerates differences between layers. The slab's free faces can set its gap. The melt's height is fixed by an assumed volume for each oxide, which the added thickness mostly repeats.", "note": "This is one small glass. Its step scatters from glass to glass by 0.6 to 1.2 V, depending on the layer, so only the mean of many is a prediction. A state's shares are as our DFT code divides it among the atoms, and another division would give other shares.", "caution": "Some of these results are doubtful; see the notes after them.", "zero_of_the_shifts": "The blank only adds HfO₂ to HfO₂, which should shift nothing, yet its vacuum step lies 0.26 ± 0.05 V from that of the stack with no layer, for an unknown cause. So the zero of these shifts is unsure by about that much, and those from the blank were mostly more negative than the measured ones.", "threshold_shift_of_all_cells_V": {"mean": -0.412, "standard_error": 0.072, "cells": 128, "mean_from_the_stack_with_no_layer": -0.147}, "r2SCAN": {"vacuum_step_hafnia_less_silica_eV": -0.242, "slab_gap_eV": 3.715, "highest_filled_state_shares": {"O": 0.94, "Si": 0.0, "Hf": 0.05, "Mg": 0.01, "Pr": 0.0}, "lowest_empty_state_shares": {"O": 0.65, "Si": 0.18, "Hf": 0.05, "Mg": 0.1, "Pr": 0.02}, "threshold_shift_V": -0.774, "largest_force_left_eV_per_angstrom": 0.083, "dopants": {"Mg": {"effective_coordination_number": 3.99, "oxygen_bond_angstrom": 2.019, "share_of_its_oxygens_on_Si": 0.71, "share_of_its_oxygens_on_Hf": 0.5}, "Pr": {"effective_coordination_number": 5.62, "oxygen_bond_angstrom": 2.437, "share_of_its_oxygens_on_Si": 0.69, "share_of_its_oxygens_on_Hf": 0.46}}, "Si_O_Si_bridges": 39, "oxygens_on_one_Si": 20, "O_O_bonds": 0}, "structure_from_the_learned_potentials": {"cell_angstrom": [10.5, 10.5, 29.0], "elements": "O Si O O O Si Si Si Si O O Si O O O O Si O O O O O O Si O Si O O O O O Si O O O O Si O O Si O O Si O Si Si O O O Si Si Si Si O Si Si O Si O O O Si Si O O O O O O O O O O Hf O O O Hf Hf Hf O O O Hf O O O O Hf Hf Hf Hf O Hf Hf O O O O O Hf Hf O O O Hf Hf Hf O O O O O O O Hf O O O O O O O Hf O O Hf Hf Hf O O Hf O O O O Hf O O O O O O Hf O O Mg Pr O O Pr O Mg O Mg Mg Mg O Mg O O", "tags": "10011101111111000001100011010111011110101011100001010001110100000111000122221112212121111111212211222121222122221112111221121212211122112211221211111111111111111", "positions_angstrom": [[1.539, 9.311, 12.9], [4.524, 10.298, 6.137], [1.972, 4.996, 6.683], [3.815, 10.446, 10.451], [2.01, 5.619, 10.872], [2.063, 0.138, 13.645], [3.104, 3.962, 7.253], [8.792, 8.067, 18.571], [6.798, 9.318, 10.402], [1.554, 8.212, 10.597], [8.876, 4.16, 19.784], [9.825, 8.29, 15.771], [0.908, 0.317, 10.701], [7.268, 2.742, 10.587], [4.598, 0.019, 7.775], [3.506, 0.895, 5.473], [0.924, 6.164, 7.148], [7.426, 4.479, 6.53], [9.435, 8.549, 8.847], [7.861, 1.445, 12.929], [7.591, 7.905, 10.68], [1.912, 10.171, 7.078], [0.801, 6.593, 8.717], [9.848, 1.529, 6.481], [0.815, 7.624, 16.093], [6.772, 2.331, 12.082], [3.828, 8.836, 5.912], [4.342, 9.394, 13.212], [4.62, 3.964, 6.586], [10.46, 4.72, 13.428], [4.512, 4.902, 11.169], [1.077, 6.724, 10.258], [3.237, 8.404, 8.431], [3.122, 0.903, 12.645], [5.918, 7.008, 13.491], [2.182, 5.147, 15.105], [0.874, 9.423, 11.429], [7.57, 10.186, 7.73], [5.31, 1.627, 12.055], [2.565, 8.672, 6.957], [9.777, 9.039, 11.625], [9.697, 3.078, 6.888], [4.66, 0.096, 12.08], [6.133, 9.894, 11.711], [4.878, 8.083, 14.103], [2.15, 1.126, 6.356], [9.974, 0.565, 7.794], [9.91, 5.659, 6.764], [6.497, 2.114, 7.117], [3.194, 4.527, 10.389], [7.138, 0.727, 6.546], [9.161, 8.072, 10.441], [8.919, 4.444, 7.236], [8.658, 4.427, 8.854], [4.135, 9.626, 9.06], [7.332, 4.204, 9.823], [5.585, 8.932, 9.414], [3.449, 6.027, 15.675], [6.092, 4.233, 8.732], [3.53, 7.31, 14.622], [2.488, 2.455, 7.252], [8.942, 10.105, 8.612], [6.124, 3.7, 7.189], [1.508, 7.546, 6.474], [8.492, 1.073, 5.702], [7.507, 5.214, 11.083], [8.087, 10.334, 10.03], [9.977, 6.656, 10.816], [3.309, 4.565, 8.718], [6.03, 0.002, 5.601], [0.724, 1.404, 5.624], [2.484, 3.199, 10.986], [3.544, 2.799, 21.709], [5.294, 3.915, 21.99], [0.047, 5.326, 21.508], [5.287, 5.286, 23.459], [4.322, 1.226, 17.606], [5.383, 2.841, 18.435], [6.823, 5.901, 19.51], [7.047, 1.332, 23.099], [7.045, 0.076, 21.517], [6.844, 4.563, 17.992], [1.793, 0.036, 23.471], [7.335, 2.371, 14.845], [7.041, 8.05, 21.7], [1.917, 1.482, 19.247], [0.779, 9.995, 17.489], [1.831, 9.417, 19.787], [1.856, 8.094, 17.873], [3.76, 0.107, 19.359], [0.022, 5.725, 19.484], [0.284, 0.856, 16.047], [3.532, 5.326, 21.508], [8.63, 3.354, 17.929], [8.798, 3.914, 21.993], [8.791, 5.289, 23.46], [1.449, 2.477, 16.1], [5.786, 1.318, 15.39], [8.799, 0.037, 23.469], [5.294, 0.037, 23.473], [5.292, 9.167, 22.0], [3.538, 5.507, 19.319], [3.541, 0.075, 21.516], [8.709, 6.827, 19.883], [0.046, 2.799, 21.71], [3.538, 6.577, 23.093], [1.795, 3.917, 21.996], [0.313, 0.218, 19.309], [0.046, 0.077, 21.512], [0.04, 8.051, 21.703], [5.298, 2.479, 23.519], [1.787, 7.73, 23.523], [10.383, 7.527, 18.463], [8.996, 1.398, 15.326], [1.916, 6.721, 19.445], [3.546, 1.33, 23.099], [3.514, 3.849, 18.014], [10.134, 1.791, 17.987], [5.317, 9.506, 19.875], [1.797, 2.479, 23.527], [5.292, 7.727, 23.521], [8.834, 9.502, 19.542], [8.04, 3.877, 15.949], [7.039, 6.58, 23.089], [6.675, 3.596, 13.166], [7.037, 5.325, 21.504], [4.411, 10.425, 16.085], [8.792, 9.167, 21.996], [0.046, 1.328, 23.1], [7.273, 1.907, 18.3], [8.914, 8.816, 17.01], [1.61, 3.111, 18.067], [7.048, 2.8, 21.706], [8.788, 7.729, 23.52], [5.059, 6.722, 19.37], [3.493, 9.356, 17.63], [1.79, 9.167, 21.997], [3.54, 8.05, 21.709], [5.497, 8.796, 15.452], [0.774, 1.176, 13.776], [1.791, 5.287, 23.47], [8.796, 2.48, 23.526], [1.647, 4.224, 19.843], [0.04, 6.581, 23.093], [10.081, 9.605, 14.852], [7.375, 7.295, 18.026], [9.183, 5.321, 12.127], [6.928, 6.215, 15.969], [9.121, 6.978, 15.05], [5.259, 4.236, 19.928], [1.786, 3.482, 13.583], [5.153, 1.588, 19.894], [9.36, 0.333, 13.514], [4.869, 5.271, 15.65], [6.825, 0.354, 19.61], [2.45, 1.364, 10.771], [5.9, 5.417, 12.324], [3.094, 6.522, 17.21], [0.314, 5.877, 15.117], [0.019, 4.528, 17.754], [2.595, 0.029, 15.163]]}, "structure_after_r2SCAN": {"cell_angstrom": [10.5, 10.5, 29.0], "elements": "O Si O O O Si Si Si Si O O Si O O O O Si O O O O O O Si O Si O O O O O Si O O O O Si O O Si O O Si O Si Si O O O Si Si Si Si O Si Si O Si O O O Si Si O O O O O O O O O O Hf O O O Hf Hf Hf O O O Hf O O O O Hf Hf Hf Hf O Hf Hf O O O O O Hf Hf O O O Hf Hf Hf O O O O O O O Hf O O O O O O O Hf O O Hf Hf Hf O O Hf O O O O Hf O O O O O O Hf O O Mg Pr O O Pr O Mg O Mg Mg Mg O Mg O O", "tags": "10011101111111000001100011010111011110101011100001010001110100000111000122221112212121111111212211222121222122221112111221121212211122112211221211111111111111111", "positions_angstrom": [[1.575, 9.377, 12.694], [4.524, 10.298, 6.137], [1.972, 4.996, 6.683], [3.732, 10.431, 10.409], [1.937, 5.594, 10.892], [1.913, 0.265, 13.398], [3.104, 3.962, 7.253], [8.457, 8.187, 18.104], [6.77, 9.367, 10.417], [1.518, 8.171, 10.526], [8.699, 4.274, 19.34], [9.648, 8.168, 15.144], [0.859, 0.269, 10.425], [7.288, 2.791, 10.468], [4.598, 0.019, 7.775], [3.506, 0.895, 5.473], [0.924, 6.164, 7.148], [7.426, 4.479, 6.53], [9.435, 8.549, 8.847], [7.676, 1.47, 12.723], [7.564, 7.964, 10.72], [1.912, 10.171, 7.078], [0.801, 6.593, 8.717], [9.848, 1.529, 6.481], [0.546, 7.521, 15.69], [6.643, 2.398, 11.885], [3.828, 8.836, 5.912], [4.255, 9.608, 13.215], [4.62, 3.964, 6.586], [10.263, 4.611, 13.363], [4.396, 4.847, 11.179], [0.997, 6.688, 10.271], [3.237, 8.404, 8.431], [3.022, 1.047, 12.484], [5.809, 7.146, 13.26], [2.095, 5.169, 14.829], [0.858, 9.434, 11.259], [7.57, 10.186, 7.73], [5.187, 1.715, 11.72], [2.565, 8.672, 6.957], [9.763, 9.097, 11.553], [9.697, 3.078, 6.888], [4.567, 0.214, 11.978], [6.039, 9.945, 11.693], [4.74, 8.158, 13.912], [2.15, 1.126, 6.356], [9.974, 0.565, 7.794], [9.91, 5.659, 6.764], [6.497, 2.114, 7.117], [3.107, 4.516, 10.357], [7.138, 0.727, 6.546], [9.127, 8.077, 10.426], [8.919, 4.444, 7.236], [8.658, 4.427, 8.854], [4.135, 9.626, 9.06], [7.342, 4.285, 9.818], [5.584, 8.949, 9.411], [3.291, 6.128, 15.358], [6.092, 4.233, 8.732], [3.343, 7.416, 14.298], [2.488, 2.455, 7.252], [8.942, 10.105, 8.612], [6.124, 3.7, 7.189], [1.508, 7.546, 6.474], [8.492, 1.073, 5.702], [7.446, 5.299, 11.075], [8.068, 10.365, 10.021], [9.914, 6.673, 10.832], [3.309, 4.565, 8.718], [6.03, 0.002, 5.601], [0.724, 1.404, 5.624], [2.327, 3.189, 10.826], [3.235, 2.976, 21.238], [4.985, 4.093, 21.519], [-0.262, 5.503, 21.037], [4.978, 5.464, 22.988], [4.09, 1.326, 17.154], [5.093, 2.998, 17.976], [6.436, 6.15, 19.095], [6.738, 1.51, 22.628], [6.736, 0.253, 21.046], [6.675, 4.849, 17.578], [1.484, 0.214, 23.0], [7.154, 2.396, 14.6], [6.732, 8.227, 21.229], [1.662, 1.597, 18.745], [0.385, 10.048, 17.058], [1.532, 9.582, 19.339], [1.552, 8.214, 17.468], [3.46, 0.257, 18.903], [-0.275, 5.896, 19.024], [0.079, 0.928, 15.633], [3.223, 5.504, 21.037], [8.374, 3.532, 17.501], [8.489, 4.092, 21.522], [8.482, 5.466, 22.989], [1.168, 2.616, 15.671], [5.556, 1.331, 14.991], [8.49, 0.214, 22.998], [4.986, 0.214, 23.002], [4.983, 9.344, 21.529], [3.223, 5.656, 18.855], [3.232, 0.252, 21.045], [8.401, 6.933, 19.359], [-0.262, 2.977, 21.24], [3.229, 6.755, 22.622], [1.486, 4.094, 21.525], [0.007, 0.362, 18.857], [-0.263, 0.254, 21.041], [-0.269, 8.228, 21.232], [4.989, 2.657, 23.048], [1.478, 7.907, 23.052], [10.1, 7.755, 18.094], [8.77, 1.351, 15.033], [1.602, 6.872, 19.039], [3.237, 1.507, 22.628], [3.232, 3.957, 17.55], [9.89, 1.966, 17.595], [5.023, 9.684, 19.416], [1.488, 2.656, 23.056], [4.983, 7.904, 23.05], [8.513, 9.69, 18.944], [7.878, 4.002, 15.548], [6.73, 6.757, 22.618], [6.475, 3.616, 12.986], [6.728, 5.503, 21.033], [4.206, 10.463, 15.712], [8.483, 9.345, 21.525], [-0.263, 1.506, 22.629], [6.984, 2.09, 17.766], [8.551, 8.381, 16.339], [1.341, 3.236, 17.625], [6.739, 2.978, 21.235], [8.479, 7.907, 23.049], [4.658, 6.933, 19.035], [3.173, 9.474, 17.227], [1.481, 9.345, 21.526], [3.231, 8.228, 21.238], [5.352, 8.751, 15.314], [0.563, 1.214, 13.396], [1.482, 5.465, 22.999], [8.487, 2.657, 23.055], [1.327, 4.373, 19.354], [-0.269, 6.759, 22.622], [9.904, 9.59, 14.435], [6.862, 7.694, 17.774], [8.982, 5.721, 12.487], [6.792, 6.551, 15.69], [8.976, 6.922, 14.249], [4.972, 4.428, 19.435], [1.63, 3.525, 13.3], [4.866, 1.777, 19.432], [9.171, 0.315, 13.114], [4.763, 5.489, 15.383], [6.526, 0.491, 19.117], [2.357, 1.377, 10.551], [5.794, 5.445, 12.251], [2.849, 6.648, 16.862], [0.124, 5.563, 15.155], [-0.239, 4.777, 17.173], [2.312, 0.187, 14.946]]}, "notes_on_the_results": {"known_limit": "Where our DFT code holds a lanthanide's 4f shell in the core, it uses pslibrary's PAW files with an added f projector. That projector was set by agreement with VASP, so a repeat in VASP isn't wholly independent. "}, "run_times": ["melt and quench of 2 cells with the learned potential PET-MAD, 64 runs (161 atoms): 2,188 to 4,863 s each on 4 vCPUs (AMD EPYC, Intel Xeon).", "r²SCAN relaxation in our DFT code, 128 runs (161 atoms): 121 to 919 s each on 16 vCPUs (AMD EPYC, Intel Xeon).", "HSE06 single point in our DFT code, 4 runs (161 atoms): 596 to 662 s each on 16 vCPUs (AMD EPYC)."]}